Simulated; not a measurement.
{"formula": "Sm3SbO3", "space_group": "C2/m", "property": "band gap under pressure", "method": {"name": "r²SCAN, from cells of slightly less and more volume with the shape and atoms relaxed, at 0 K", "program": "our DFT code", "known_error": "In our tests of r²SCAN on nine mostly stiff crystals without moments, the gap's dE/d ln V was on average 1.0 eV from the measured one and its dE/dP 7 meV per GPa, though a soft crystal's error per GPa can be many times that; none of those tests used our PAW files with 4f in the core."}, "notes": ["With 4f held in the core, the band edges are those of the other electrons, and the real crystal may have a 4f level between them.", "The slopes leave out spin–orbit coupling, which can change them.", "The remaining notes are on the crystal's structure and ground state.", "Sm is calculated as trivalent, with its 4f electrons held in the core, so their moment and levels are left out. Its PAW file is pslibrary's, regenerated with an added f projector that was set by agreement with VASP.", "Sm's empty 4f level may really lie below the conduction band, and narrow the gap.", "The ground state's values with spin–orbit coupling are our DFT code's without it, plus the changes that VASP finds in r²SCAN, since our DFT code can't add it with our PAW files that hold 4f electrons in the core."], "values": {"gap_slope_with_pressure_meV_per_GPa": 15.5, "gap_slope_with_log_volume_eV": -1.54, "least_direct_gap_slope_with_log_volume_eV": -1.5, "hydrostatic_bulk_modulus_GPa": 99.4}, "structure": {"cell": {"a": 13.421, "b": 3.962, "c": 11.985, "beta": 118.65}, "sites": [["Sm", "4i", 0.1196, 0, 0.442], ["Sm", "4i", 0.1287, 0, 0.8987], ["Sm", "4i", 0.3446, 0, 0.7931], ["Sb", "4i", 0.379, 0, 0.3188], ["O", "4i", 0.0638, 0, 0.1991], ["O", "4i", 0.3105, 0, 0.5898], ["O", "4i", 0.3382, 0, 0.9876]], "relaxed_in": "r²SCAN", "starting_structure": "a measured one from the Crystallography Open Database"}, "ground_state": {"method": "r²SCAN", "program": "our DFT code", "energy_above_hull_meV_per_atom": 23, "band_gap_eV": 0.77, "band_gap_with_spin_orbit_eV": 0.74, "magnetic_order_without_4f_moments": "none"}, "notes_on_the_results": {"notes": ["With 2% less and more volume (steps of 0.02 in ln V), and the shape and atoms relaxed, the pressure changes by +2.07 and −1.91 GPa, which is a bulk modulus of 99.4 GPa. Each 1% of volume changes a by 0.37%, b by 0.21% and c by 0.40%, and the angles too.", "The r²SCAN gap changes by +31 meV when squeezed and by −30 meV when stretched, so dE/d ln V is −1.54 eV and dE/dP is 15.5 meV per GPa.", "The least direct gap changes by +26 meV when squeezed and by −34 meV when stretched, so its dE/d ln V is −1.50 eV and its dE/dP is 15.1 meV per GPa.", "The remaining notes are on the crystal's structure and ground state.", "At its size, the gap in r²SCAN is typically 20 to 40% too narrow, by our tests, and can be under half the real one."]}, "run_times": {"this_property": ["Our DFT code, r²SCAN relaxation in a fixed cell, 7 runs (14 atoms, 160 k-points): from 17 s (4 steps) to 32 s (5 steps) on 16 vCPUs (AMD EPYC), summing to 2.8 min.", "Our DFT code, r²SCAN single point with band energies, 3 runs (14 atoms, 108 k-points, bands at 41 k-points): 10 to 13 s each on 16 vCPUs (AMD EPYC), summing to 35 s.", "Together these used 53 vCPU-minutes."]}}